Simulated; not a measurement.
{"formula": "SrSO4", "space_group": "Pnma", "property": "point defect", "of": {"defect": "La on Sr's site"}, "method": {"name": "r²SCAN supercell at one k-point, searched from several starting structures in PBEsol, corrected for its size, and set against HSE06's band edges", "program": "VASP 6.6.1, with our DFT code for the band edges and the permittivity, and pydefect 0.10.1 for the correction"}, "notes": ["Charges from +1 to −3 were calculated, in a supercell of 96 atoms whose images lie 10.8 Å apart. There, at one mean-value k-point, away from Γ, VASP relaxed 20 defect structures with PBEsol, and then, with r²SCAN, the best at each charge that the defect held. A relaxation stops, often at its first step in the second functional, once it is predicted to gain under 4 meV more in the first or 8 meV in the second, and that gain is counted. One that runs out of steps may have up to 50 meV left. The size correction (after Kumagai and Oba) uses a static permittivity of 8 to 38 by axis.", "This La has its usual valence at a charge of +1, so at −1 and −3 the last electrons may be trapped on the host's atoms beside it. Only the nearest neighbours are listed, so longer bonds may be left out.", "The remaining notes are on the crystal's structure and ground state.", "The gap in r²SCAN is typically 20 to 30% too narrow, by our tests."], "caution": "Some of these results are doubtful; see the notes after them.", "structure": {"cell": {"a": 8.361, "b": 5.353, "c": 6.883}, "sites": [["Sr", "4c", 0.1838, 0.25, 0.1572], ["S", "4c", 0.0629, 0.25, 0.6842], ["O", "4c", 0.1952, 0.25, 0.542], ["O", "4c", 0.4057, 0.25, 0.9095], ["O", "8d", 0.0781, 0.0249, 0.8104]], "relaxed_in": "r²SCAN", "starting_structure": "a measured one from the Crystallography Open Database"}, "values": {"stable_charges": null, "transition_levels": null, "formation_energy_with_fermi_level_at_valence_band_top_eV": null, "formation_energy_with_fermi_level_in_mid_gap_eV": null}, "ground_state": {"method": "r²SCAN", "program": "our DFT code", "energy_above_hull_meV_per_atom": 0, "magnetic_order": "none"}, "notes_on_the_results": {"notes": ["The band edges are HSE06's, by our DFT code, 8.1 eV apart. Aligned by the mean electrostatic potential, HSE06's valence-band top lies 0.84 eV below r²SCAN's, and its conduction-band bottom 0.30 eV above r²SCAN's, whose gap is 6.96 eV with the supercell's settings. Unless it is said below, a deep level stays put while those edges move, so its depth changes by that edge's shift.", "The defect's levels aren't settled, since at a charge of 0, −1 and −2 a run didn't finish or didn't settle, and at a charge of −3 the whole cell rearranged. Started from the same rearrangement, the perfect supercell gains nothing that matters in PBEsol, so the rearrangement is the defect's own, and reaches too far for this cell.", "The study goes on without counting those runs of the defect, so none of the numbers below is settled. As the Fermi level rises through the gap, the defect's charge goes from +1 to −1, then −3. (+1/−1) lies 5.32 eV above the valence-band top and 2.78 eV below the conduction-band bottom. It takes more than one electron at once (negative U), and there the charge 0 lies 1.47 eV higher. (−1/−3) lies 6.16 eV above the valence-band top and 1.93 eV below the conduction-band bottom. It takes more than one electron at once (negative U), and there the charge −2 lies 0.85 eV higher. A missing state could only deepen the donor level.", "At a charge of +1, it has 10 O at 2.43 to 2.93 Å, where Sr had 10 O at 2.52 to 2.97 Å. At a charge of −1, it has 5 O at 2.06 to 2.99 Å, where Sr had 10 O at 2.52 to 2.97 Å (of which 5 O are now 2.85 to 3.81 Å away), and lies 0.6 Å off the site, and 2 O atoms have moved 0.8 to 1.1 Å off their sites. At a charge of −3, it has 9 O at 2.01 to 2.98 Å, where Sr had 10 O at 2.52 to 2.97 Å (of which 1 O is now 2.92 Å away), and lies 0.3 Å off the site, and 3 O atoms have moved 0.7 to 1.0 Å off their sites.", "Formation energy, not settled: 0.38 eV with the Fermi level in mid-gap (−3.67 eV at the valence-band top and −4.98 eV at the conduction-band bottom), under the conditions of growth that favour the defect most, with chemical potentials, counted from the elements at 0 K, of −6.74 eV for La and −5.76 eV for Sr, in equilibrium with elemental S, solid La₂(SO₄)₃ (structure by analogy) and solid La₂O₂(SO₄) from the Materials Project. Where the energy is below zero, the defect would form until it had moved the Fermi level.", "At a charge of 0, −1, −2 and −3 at least one starting structure didn't settle, or rearranged the whole cell, and is left out. Where La has a partly filled d or f shell, its levels are less sure, since r²SCAN misplaces such a shell.", "These further numbers aren't settled. Another state at a charge of −3 isn't counted, since the whole cell rearranged. If it is counted, then by r²SCAN's own states, at +1, 0, −1, −2 and −3, (−1/−3) lies 2.38 eV below the conduction-band bottom.", "Another form of this crystal is 2 meV per atom lower, so this one may be unstable to a distortion that this supercell can't hold."], "on_the_method": {"known_error": "Twenty donors' levels were 0.15 eV from measured ones on average, but the seven deeper than 0.1 eV were 0.4 off and the worst 1.4; formation energies were 0.5 eV off for Schottky and Frenkel pairs, nearly all in halides, and a like calculation of neutral oxygen vacancies was 0.8 eV off."}}, "run_times": {"this_property": ["Our DFT code, r²SCAN single point (24 atoms, 36 k-points): 10 s on 4 vCPUs (AMD EPYC).", "Our DFT code, HSE06 single point with band energies (24 atoms, 24 k-points, bands at 3 k-points): 70 s on 16 vCPUs (AMD EPYC).", "Our DFT code, r²SCAN single point with band energies (24 atoms, 90 k-points, bands at 4 k-points): 19 s on 4 vCPUs (AMD EPYC).", "Our DFT code, r²SCAN DFPT Γ-point phonons, permittivity and Born charges with their ground state (24 atoms, 36 k-points, further k-points of its own for the field's response): 47 s on 16 vCPUs (AMD EPYC).", "pydefect, finite-size charge corrections, 15 runs: 2 to 3 s each on 4 vCPUs (AMD EPYC), summing to 42 s.", "Its runs, timed or not, include those on the perfect crystal, and any on an element, but not those behind its hull of competing phases."]}}